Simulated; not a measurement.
{"formula": "Zn3TeSe2", "space_group": "Cc", "property": "point defect", "of": {"defect": "Se vacancy", "site": ["Se", "4a", 0.3912, 0.4172, 0.1319]}, "method": {"name": "r²SCAN+rVV10 supercell at one k-point, searched from several starting structures in PBEsol, corrected for its size, and set against HSE06's band edges", "program": "VASP 6.6.1, with our DFT code for the band edges and the permittivity, and pydefect 0.10.1 for the correction", "known_error": "Seven anion vacancies' levels were 0.6 eV from measured ones on average; formation energies were 0.5 eV off for Schottky and Frenkel pairs, nearly all in halides, and a like calculation of neutral oxygen vacancies was 0.8 eV off."}, "notes": ["The remaining notes are on the crystal's structure and ground state.", "The gap in r²SCAN+rVV10 is typically 20 to 30% too narrow, by our tests.", "With spin–orbit coupling a gap in r²SCAN+rVV10 is usually too narrow, so it needn't be nearer the real one than the gap without."], "caution": "Some of these results are doubtful; see the notes after them.", "values": {"host_band_gap_eV": 2.27, "stable_charges": [2, 0], "further_charges_may_be_stable": true, "transition_levels": [{"charges": "+2/0", "above_valence_band_eV": 0.94, "below_conduction_band_eV": 1.34}], "formation_energy_with_fermi_level_at_valence_band_top_eV": {"+2": 0.32, "+1": 1.68, "0": 2.19}, "formation_energy_with_fermi_level_in_mid_gap_eV": 2.19, "growth_for_these_energies": {"favours_the_defect": "most", "chemical_potentials_from_elements_at_0_K_eV": {"Se": -1.66}, "in_equilibrium_with": ["the phases into which the crystal would decompose, in its place", "elemental Zn", "solid ZnSe from the Materials Project"]}, "opposite_growth": {"chemical_potentials_from_elements_at_0_K_eV": {"Se": -0.59}, "in_equilibrium_with": ["the phases into which the crystal would decompose, in its place", "elemental Te", "solid ZnSe from the Materials Project", "solid ZnTe from the Materials Project"], "adds_to_formation_energy_eV": 1.07}, "capture_of_a_carrier": {"charge_before": 1, "captures": "hole", "zero_phonon_line_eV": 1.36, "relaxation_energy_eV": 1.25, "mean_phonon_energy_meV": 11, "huang_rhys_factor": 114.3, "classical_barrier_to_nonradiative_capture_eV": 0.0, "emission_peak_if_radiative_eV": null, "emission_width_at_300_K_eV": null}}, "structure": {"cell": {"a": 7.088, "b": 12.278, "c": 7.086, "beta": 109.43}, "sites": [["Zn", "4a", 0, 0.0824, 0], ["Zn", "4a", 0.0215, 0.2409, 0.5016], ["Zn", "4a", 0.0264, 0.4066, 0.0202], ["Te", "4a", 0.3911, 0.0853, 0.1315], ["Se", "4a", 0.39, 0.2541, 0.6326], ["Se", "4a", 0.3912, 0.4172, 0.1319]], "relaxed_in": "r²SCAN+rVV10", "starting_structure": "a calculated one from the Alexandria database"}, "ground_state": {"method": "r²SCAN+rVV10", "program": "our DFT code", "energy_above_hull_meV_per_atom": 14, "magnetic_order": "none"}, "notes_on_the_results": {"notes": ["Charges from +2 to 0 were calculated, in a supercell of 48 atoms whose images lie 10.8 Å apart. There, at one mean-value k-point, away from Γ, VASP relaxed eight defect structures with PBEsol, and then, with r²SCAN+rVV10, the best at each charge that the defect held. A relaxation stops, often at its first step in the second functional, once it is predicted to gain under 4 meV more in the first or 8 meV in the second, and that gain is counted. One that runs out of steps may have up to 50 meV left. The size correction (after Kumagai and Oba) uses a static permittivity of 9.8. Of two sites it is on the one that is lowest at a charge of +2, by 0.00 eV in PBEsol. Its other charges were started only there, and on another site its levels may differ.", "Aligned by the mean electrostatic potential, HSE06's valence-band top lies 0.29 eV below r²SCAN+rVV10's, and its conduction-band bottom 0.25 eV above r²SCAN+rVV10's, whose gap is 1.73 eV with the supercell's settings. These values leave out spin–orbit coupling, which narrows the ground state's gap by 0.16 eV. Unless it is said below, a deep level stays put while those edges move, so its depth changes by that edge's shift.", "The level (+2/0) takes more than one electron at once (negative U), and there the charge +1 lies 0.43 eV higher.", "At a charge of +2, its 4 nearest Zn (at first 2.46 Å away) move about 0.6 Å outwards. At a charge of 0, its 4 nearest Zn (at first 2.46 Å away) move by up to 0.5 Å outwards and 0.7 Å inwards.", "These energies put the crystal 14 meV per atom above its competing phases of other formulas, which is within the functional's error, so it is taken as level with them, which narrows the chemical potentials' range or fixes them.", "At a charge of +1 the defect can capture a hole from the valence-band top, which frees 1.36 eV. The atoms then move, by 10.7 amu^½ Å in mass-weighted distance, and give 1.25 eV to phonons, so the emission peaks at 0.11 eV. Of that relaxation, 0.07 eV is the correction for the cell's size, mostly for the ions' polarisation beyond it. The motion and its forces are only those within the cell. By the forces that set off that motion, the phonons' mean energy is 11 meV, and so the Huang–Rhys factor is 114. That makes the band 0.28 eV wide at half its height in the cold, and 0.60 eV at 300 K. The two states' parabolas cross 0.00 eV up, which is the classical barrier to capture without light. Any error in HSE06's gap passes into these energies. This capture is at the level (+2/+1), 1.36 eV above the valence-band top and 0.91 eV below the conduction-band bottom. That isn't among the levels above, since the state at a charge of +1 misses being stable by 0.43 eV where it comes nearest. In that state, with one unpaired electron and 45% of the atoms' spin on two Zn, its 4 nearest Zn (at first 2.46 Å away) move by up to 0.6 Å outwards and 0.2 Å inwards. Stiff modes rule the phonons' mean energy, so the Huang–Rhys factor is a lower bound. By these energies so much of what the capture frees goes to phonons that it would hardly give light, so its peak and width are only for information. In our tests in GaN, this method's emission peaks were 0.15 to 0.9 eV too low.", "No run was made at a negative charge, since the search stops where PBEsol shows no level of the defect's own for more electrons, so such a state isn't ruled out.", "A separate search, for the crystal's doping limits, found this defect lower, with a formation energy at the valence-band top of 4.14 eV at a charge of −1, 5.75 eV at −2 and 8.72 eV at −3, though perhaps on another site. So a stable charge or a level may be missing or wrong here."]}, "run_times": {"this_property": ["Our DFT code, r²SCAN single point (12 atoms, 36 k-points): 19 s on 4 vCPUs (Intel Xeon Platinum 8259CL).", "Our DFT code, r²SCAN single point (12 atoms, 135 k-points): 13 s on 16 vCPUs (Intel Xeon).", "Our DFT code, r²SCAN single point with band energies (12 atoms, 36 k-points, bands at 64 k-points): 9 s on 16 vCPUs (AMD EPYC).", "Our DFT code, r²SCAN single point with band energies, 2 runs (12 atoms): 10 s (36 k-points, bands at 5 k-points) and 36 s (4×4×4 k-mesh, bands at 4 k-points) on 4 vCPUs.", "Our DFT code, HSE06 single point (12 atoms, 36 k-points): 76 s on 16 vCPUs (AMD EPYC).", "Our DFT code, r²SCAN DFPT Γ-point phonons, permittivity and Born charges with their ground state (12 atoms, 60 k-points, 6×6×6 k-mesh for the density and further k-points of its own for the field's response): 10 s on one H100 GPU.", "pydefect, finite-size charge corrections, 9 runs: 2 s each on 4 vCPUs (AMD EPYC), summing to 18 s.", "Its runs, timed or not, include those on the perfect crystal, and any on an element, but not those behind its hull of competing phases."]}}